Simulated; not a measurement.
{"material": "Pnma GeSe(001) on Pm-3m LaAlO₃(110)", "family": "junctions of semiconductors and insulators", "design": {"substrate": "LaAlO3 Pm-3m", "film": "GeSe", "fit": 1}, "method": "One abrupt interface between two stoichiometric slabs in vacuum, at 0 K, with the film strained to the substrate. Indices are on the axes of each space group's standard setting. Each crystal was relaxed beforehand in r²SCAN+rVV10 in VASP. The learned potential PET-MAD ranked its faces and endings, and with D3 chose the arrangement, and but for magnetic metals and some other magnets set the film's thinning and inner displacements and each slab's far face, which DFT holds as they are. r²SCAN+rVV10 in our DFT code (PAW, 480 eV, dipole correction) relaxed up to 6 Å on each side of the interface, and the same atoms of each slab alone, for up to three pairs of endings. The values are those of the pair with the highest work of separation less the cost of its two cuts, which is the potential's less what the bare slabs gain in DFT. Band edges are those of the unstrained bulk crystals in HSE06, plus any spin–orbit shift from r²SCAN in VASP, lined up by the atoms' potentials in each slab's middle, and followed to the interface along any field there.", "check_against_measurements": {"summary": "The valence offsets were compared with published measurements on 103 pairs, whatever face was measured, and the conduction offsets on 40, many of them derived from measured gaps. They were 0.91 and 0.93 eV off (root mean square). Half of the valence offsets were within 0.38 eV, but 19 missed by over 1 eV, and the worst by 3.9 eV. Sorted afterwards, those with a face that is said to be made neutral by a partly filled plane, or with a warning of a field, did no better than predicting no change, and those with a gap of over 6 eV were about 1.2 eV off. The work and the dipole are unchecked. About a fifth of the library was added after this comparison: most of its magnets, ordered alloys and semimetals, every crystal of over 24 atoms, and those with Pr, Nd or a noble gas.", "properties": {"valence offset": {"bar": "missed, with a mean error in a change of 0.92 eV, against a bar of 0.35 and 1.76 for predicting no change", "least_change_taken_as_resolved": "0.95 eV"}, "conduction offset": {"bar": "missed, with a mean error in a change of 0.70 eV, against a bar of 0.35 and 1.42 for predicting no change", "least_change_taken_as_resolved": "0.95 eV"}}}, "warnings": ["Nothing tests how far the two crystals would react in time, or whether this interface could be grown. Other faces, endings or oxygen contents can give very different values."], "caution": "Some of these results are doubtful; see the notes after them.", "substrate": {"formula": "LaAlO3", "space_group": "Pm-3m", "lattice_lengths_A": [3.775, 3.775, 3.775], "face": "(110)", "cells_in_the_ending": 1, "outer_planes_before_relaxing": "O, LaAlO at 1.3 Å, O₂ at 2.7 Å (the cut goes through a plane of O₂, and leaves it partly filled, with O)", "on_the_relaxed_bare_face": "each element's outermost atom lies at a depth of 0.0 Å for O, 0.9 Å for La and 1.1 Å for Al", "hse06_gap_eV": 4.87, "r2scan_rvv10_gap_without_spin_orbit_coupling_eV": 4.0, "spin_orbit_coupling_included": true, "bare_ionisation_energy_eV": 7.39, "bare_electron_affinity_eV": 2.52}, "film": {"formula": "GeSe", "space_group": "Pnma", "lattice_lengths_A": [10.904, 3.785, 4.571], "face": "(001)", "cells_in_the_ending": 1, "outer_planes_before_relaxing": "Ge, Se₂ at 1.8 Å, Ge at 2.3 Å", "on_the_relaxed_bare_face": "each element's outermost atom lies at a depth of 0.0 Å for Ge and 1.3 Å for Se", "note": "The lattice lengths are the unstrained crystal's, and the bare levels the strained film's.", "hse06_gap_eV": 1.33, "r2scan_rvv10_gap_without_spin_orbit_coupling_eV": 1.04, "spin_orbit_coupling_included": true, "bare_ionisation_energy_eV": 4.86, "bare_electron_affinity_eV": 3.53}, "fit": "1 cell of GeSe(001) on 2 of LaAlO₃(110), with [010] along [001], in 40.3 Å² and 110 atoms; the film is strained by −0.3% and −2.1% in the plane and +1.5% along its normal", "values": {"valence_offset_eV": 2.71, "conduction_offset_eV": -0.82, "work_of_separation_J_per_m2": 0.71, "shortest_distance_across_A": 1.87, "interface_dipole_eV": 0.18, "alignment": "straddling (type I), with the lower conduction edge in GeSe and the higher valence edge in GeSe"}, "standard_errors": {}, "definitions": {"valence_offset_eV": "The film's valence edge less the substrate's.", "conduction_offset_eV": "The film's conduction edge less the substrate's.", "work_of_separation_J_per_m2": "The energy to part the interface into two relaxed slabs, with the film still strained.", "shortest_distance_across_A": "The shortest distance between an atom of the substrate and one of the film.", "interface_dipole_eV": "How far joining raises the film's levels against the substrate's, from where a common vacuum level puts them."}, "search": ["the learned potential PET-MAD, with D3's dispersion, relaxed 32 placings, and has a work of separation of 0.71 J/m² for this one", "LaAlO₃ ends, before relaxing and in one cell of its face, in O, LaAlO at 1.3 Å, O₂ at 2.7 Å (the cut goes through a plane of O₂, and leaves it partly filled, with O)", "GeSe ends, before relaxing and in one cell of its face, in Ge, Se₂ at 1.8 Å, Ge at 2.3 Å"], "other_endings": [], "bonding": "shortest distance across 1.87 Å (Ge–O, the film's atom first); contacts within 1.17 times their covalent radii and 0.7 Å of both atoms' shortest: Ge–O 2.5 per nm² at 1.87 Å, Se–La 5.0 per nm² at 3.50 Å", "structure": {"cell_A": [[3.775, 0.0, 0.0], [0.0, 10.677, 0.0], [0.0, 0.0, 56.0]], "symbols": "O La Al O O O La Al O O O La Al O O O La Al O O O La Al O O O La Al O O O La Al O O O La Al O O O La Al O O O La Al O O O La Al O O O La Al O O O La Al O O O La Al O O Ge Se Se Ge Ge Se Se Ge Ge Se Se Ge Ge Se Se Ge Ge Se Se Ge Ge Se Se Ge Ge Se Se Ge Ge Se Se Ge Ge Se Se Ge Ge Se Se Ge", "substrate_atoms": 70, "positions_from_the_learned_potential_A": [[1.89, 4.32, 6.55], [0.0, 5.28, 7.51], [1.89, 2.82, 7.62], [0.0, 2.53, 7.45], [1.89, 1.28, 8.76], [1.89, 3.9, 9.07], [3.77, 2.65, 10.26], [1.89, 5.34, 10.23], [0.0, 5.36, 10.23], [1.89, 4.06, 11.64], [1.89, 1.38, 11.53], [0.0, 0.0, 12.91], [1.89, 2.67, 12.91], [0.0, 2.67, 12.91], [1.89, 1.33, 14.24], [1.89, 4.0, 14.24], [0.0, 2.67, 15.58], [1.89, 0.0, 15.58], [0.0, 0.0, 15.58], [1.89, 4.0, 16.91], [1.89, 1.33, 16.91], [0.0, 0.0, 18.25], [1.89, 2.67, 18.25], [0.0, 2.67, 18.25], [1.89, 1.38, 19.65], [1.89, 4.05, 19.51], [3.77, 2.68, 20.92], [1.89, 0.01, 20.94], [0.0, 0.03, 20.96], [1.89, 3.85, 22.07], [1.89, 1.18, 22.53], [0.0, 0.01, 23.69], [1.89, 2.82, 23.6], [0.0, 2.62, 23.58], [1.89, 4.37, 24.59], [1.89, 9.66, 6.55], [0.0, 10.61, 7.51], [1.89, 8.16, 7.62], [0.0, 7.87, 7.45], [1.89, 6.62, 8.76], [1.89, 9.23, 9.07], [3.77, 7.99, 10.26], [1.89, 0.0, 10.23], [0.0, 0.02, 10.23], [1.89, 9.4, 11.64], [1.89, 6.72, 11.53], [0.0, 5.34, 12.91], [1.89, 8.01, 12.91], [0.0, 8.01, 12.91], [1.89, 6.67, 14.24], [1.89, 9.34, 14.24], [0.0, 8.01, 15.58], [1.89, 5.34, 15.58], [0.0, 5.34, 15.58], [1.89, 9.34, 16.91], [1.89, 6.67, 16.91], [0.0, 5.34, 18.25], [1.89, 8.01, 18.25], [0.0, 8.01, 18.25], [1.89, 6.72, 19.62], [1.89, 9.39, 19.54], [3.77, 7.98, 20.85], [1.89, 5.31, 20.91], [0.0, 5.34, 20.89], [1.89, 9.27, 22.12], [1.89, 6.57, 22.32], [3.77, 5.27, 23.7], [1.89, 8.04, 23.38], [0.0, 7.87, 23.54], [1.89, 9.3, 24.72], [1.89, 4.7, 49.45], [0.0, 3.68, 48.1], [1.89, 6.91, 48.14], [0.0, 1.13, 47.56], [0.0, 6.48, 46.47], [1.89, 1.47, 45.9], [0.0, 8.96, 45.78], [1.89, 3.98, 45.24], [1.89, 9.24, 44.09], [3.77, 3.64, 43.56], [1.89, 6.78, 43.42], [0.01, 1.17, 42.94], [0.01, 6.51, 41.71], [1.89, 1.44, 41.23], [0.0, 8.98, 41.09], [1.89, 3.91, 40.62], [1.89, 9.25, 39.39], [3.77, 3.64, 38.92], [1.89, 6.78, 38.78], [0.01, 1.17, 38.3], [0.01, 6.51, 37.07], [1.89, 1.44, 36.59], [0.0, 8.98, 36.45], [1.89, 3.91, 35.98], [1.89, 9.25, 34.75], [3.77, 3.64, 34.28], [1.89, 6.78, 34.14], [0.01, 1.17, 33.66], [0.01, 6.51, 32.43], [1.89, 1.44, 31.95], [0.01, 8.98, 31.8], [1.89, 3.93, 31.31], [1.89, 9.24, 30.11], [0.0, 3.56, 29.62], [1.9, 6.69, 29.68], [0.01, 0.97, 27.59], [0.01, 5.75, 28.27], [1.89, 1.52, 26.01], [0.01, 9.04, 27.4], [1.89, 8.06, 26.12]], "relaxed_positions_A": [[1.89, 4.32, 6.55], [0.0, 5.28, 7.51], [1.89, 2.82, 7.62], [0.0, 2.53, 7.45], [1.89, 1.28, 8.76], [1.89, 3.9, 9.07], [3.77, 2.65, 10.26], [1.89, 5.34, 10.23], [0.0, 5.36, 10.23], [1.89, 4.06, 11.64], [1.89, 1.38, 11.53], [0.0, 0.0, 12.91], [1.89, 2.67, 12.91], [0.0, 2.67, 12.91], [1.89, 1.33, 14.24], [1.89, 4.0, 14.24], [0.0, 2.67, 15.58], [1.89, 0.0, 15.58], [0.0, 0.0, 15.58], [1.89, 4.0, 16.91], [1.89, 1.33, 16.91], [0.0, 0.0, 18.25], [1.89, 2.67, 18.25], [0.0, 2.67, 18.25], [1.89, 1.39, 19.67], [1.89, 4.07, 19.51], [3.78, 2.68, 20.93], [1.89, 0.01, 20.95], [0.0, 0.04, 20.98], [1.89, 3.85, 22.08], [1.89, 1.19, 22.54], [0.0, 0.02, 23.69], [1.89, 2.82, 23.6], [0.0, 2.6, 23.6], [1.89, 4.36, 24.6], [1.89, 9.66, 6.55], [0.0, 10.61, 7.51], [1.89, 8.16, 7.62], [0.0, 7.87, 7.45], [1.89, 6.62, 8.76], [1.89, 9.23, 9.07], [3.77, 7.99, 10.26], [1.89, 0.0, 10.23], [0.0, 0.02, 10.23], [1.89, 9.4, 11.64], [1.89, 6.72, 11.53], [0.0, 5.34, 12.91], [1.89, 8.01, 12.91], [0.0, 8.01, 12.91], [1.89, 6.67, 14.24], [1.89, 9.34, 14.24], [0.0, 8.01, 15.58], [1.89, 5.34, 15.58], [0.0, 5.34, 15.58], [1.89, 9.34, 16.91], [1.89, 6.67, 16.91], [0.0, 5.34, 18.25], [1.89, 8.01, 18.25], [0.0, 8.01, 18.25], [1.89, 6.73, 19.63], [1.89, 9.4, 19.54], [3.78, 7.97, 20.88], [1.89, 5.31, 20.93], [0.0, 5.35, 20.9], [1.89, 9.27, 22.12], [1.89, 6.57, 22.35], [3.78, 5.29, 23.75], [1.89, 8.06, 23.4], [0.0, 7.89, 23.53], [1.89, 9.33, 24.73], [1.89, 4.68, 49.37], [0.0, 3.66, 48.02], [1.88, 6.89, 48.06], [0.0, 1.11, 47.48], [-0.0, 6.46, 46.39], [1.89, 1.44, 45.82], [-0.0, 8.93, 45.7], [1.88, 3.95, 45.16], [1.89, 9.22, 44.01], [3.77, 3.62, 43.48], [1.89, 6.75, 43.34], [0.0, 1.14, 42.86], [0.01, 6.48, 41.63], [1.89, 1.41, 41.15], [0.0, 8.95, 41.01], [1.88, 3.89, 40.54], [1.89, 9.22, 39.31], [3.77, 3.62, 38.84], [1.89, 6.75, 38.7], [0.0, 1.14, 38.22], [0.01, 6.48, 36.99], [1.89, 1.41, 36.51], [0.0, 8.95, 36.37], [1.88, 3.89, 35.9], [1.89, 9.22, 34.67], [3.77, 3.62, 34.2], [1.89, 6.75, 34.06], [0.0, 1.14, 33.58], [0.01, 6.48, 32.35], [1.89, 1.41, 31.87], [0.0, 8.99, 31.78], [1.89, 3.9, 31.25], [1.89, 9.25, 30.09], [0.0, 3.54, 29.53], [1.89, 6.67, 29.71], [0.0, 0.95, 27.71], [0.0, 5.79, 28.25], [1.89, 1.61, 26.17], [0.0, 8.99, 27.42], [1.89, 8.05, 26.09]], "largest_force_eV_per_A": 0.041}, "notes_on_the_results": {"warnings": ["LaAlO₃'s bare levels, and so the dipole, are those of its partly filled plane, and may be far from a real surface's. So may the line-up, where the crystals hardly bond.", "The joined cell has rearranged, moving an atom of Ge in GeSe by 1.4 Å, and another search could end elsewhere.", "The calculated cell of GeSe differs in shape from its measured one by over 5%, so the fit and the strains may not be the real crystal's."]}, "run_times": ["structure search with the learned potential PET-MAD and D3 (110 atoms): 343 s on 16 vCPUs (AMD EPYC).", "r²SCAN+rVV10 potentials and edges of a bulk crystal in our DFT code, 2 runs (5 to 8 atoms): 4 to 7 s each on 16 vCPUs (AMD EPYC).", "HSE06 band edges of a bulk crystal in our DFT code, 2 runs (5 to 8 atoms): 5 to 10 s each on 16 vCPUs (AMD EPYC).", "r²SCAN+rVV10 relaxation of a slab in our DFT code, 3 runs (40 to 110 atoms): 43 to 507 s each on 16 vCPUs (AMD EPYC, Intel Xeon).", "r²SCAN+rVV10 single point of a slab in our DFT code, 3 runs (40 to 110 atoms): 19 to 100 s each on 16 vCPUs (AMD EPYC)."]}